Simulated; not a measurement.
{"formula": "Sr2InTaO6", "space_group": "P2_1/c", "property": "point defect", "of": {"defect": "O vacancy", "site": ["O", "4e", 0.3327, 0.2264, 0.0375]}, "method": {"name": "HSE06 supercell at one k-point, with the atoms held where r²SCAN left them after a search in PBEsol, and corrected for its size", "program": "VASP 6.6.1, with our DFT code for the band gap and the permittivities, and pydefect 0.10.1 for the correction", "known_error": "Seven anion vacancies' levels were 0.5 eV from measured ones on average."}, "notes": ["Charges from +2 to 0 were calculated, in a supercell of 80 atoms whose images lie 11.5 Å apart. There, at one mean-value k-point, away from Γ, VASP relaxed nine defect structures with PBEsol, and then, with r²SCAN, the best at each charge that the defect held. A relaxation stops, often at its first step in the second functional, once it is predicted to gain under 4 meV more in the first or 8 meV in the second, and that gain is counted. One that runs out of steps may have up to 50 meV left. The size correction (after Kumagai and Oba) uses a static permittivity of 20 to 23 by axis. Of three sites it is on the one that is lowest at a charge of +2, by 0.02 and 0.05 eV in PBEsol. Its other charges were started only there, and on another site its levels may differ.", "The remaining notes are on the crystal's structure and ground state.", "In a wide-gap oxide of Ti, V, Nb, Ta, Mo or W, the gap in r²SCAN is typically 0 to 15% below the measured edge of absorption, by our tests."], "caution": "Some of these results are doubtful; see the notes after them.", "structure": {"cell": {"a": 5.735, "b": 5.766, "c": 9.933, "beta": 125.19}, "sites": [["Sr", "4e", 0.2555, 0.0292, 0.7496], ["In", "2a", 0, 0, 0], ["Ta", "2d", 0.5, 0, 0.5], ["O", "4e", 0.1913, 0.0158, 0.2606], ["O", "4e", 0.2623, 0.7064, 0.0352], ["O", "4e", 0.3327, 0.2264, 0.0375]], "relaxed_in": "r²SCAN", "starting_structure": "a measured one from the Crystallography Open Database"}, "values": {"host_band_gap_eV": 5.84, "stable_charges": [2, 1, 0], "further_charges_may_be_stable": true, "transition_levels": [{"charges": "+2/+1", "above_valence_band_eV": 3.2, "below_conduction_band_eV": 2.65}, {"charges": "+1/0", "above_valence_band_eV": 3.22, "below_conduction_band_eV": 2.63}]}, "ground_state": {"method": "r²SCAN", "program": "our DFT code", "energy_above_hull_meV_per_atom": 0, "magnetic_order": "none"}, "notes_on_the_results": {"notes": ["VASP then ran HSE06 on three of the defect's structures and on the perfect cell, with the atoms held. Those are the states that were stable in r²SCAN or might become so, and the hybrid hasn't tested any other charge. The valence-band top is the perfect cell's highest level, moved by r²SCAN's step from its k-point to the true top, and the gap of 5.8 eV is HSE06's by our DFT code. These values leave out spin–orbit coupling, which narrows the ground state's gap by 0.03 eV.", "As the Fermi level rises through the gap, the defect's charge goes from +2 to +1, then 0. (+2/+1) lies 3.20 eV above the valence-band top and 2.65 eV below the conduction-band bottom. (+1/0) lies 3.22 eV above the valence-band top and 2.63 eV below the conduction-band bottom. No negative state was found to be stable in the gap.", "Counting from the valence-band top, the study from r²SCAN's energies, in the same gap, has (+2/+1) at 3.15 eV; (+1/0) at 3.23 eV.", "At a charge of +2, its nearest Ta (at first 1.99 Å away) moves about 0.2 Å outwards, and its nearest In (at first 2.16 Å away) moves about 0.15 Å outwards. At a charge of +1, with one unpaired electron and 33% of the atoms' spin on one In, its nearest Ta (at first 1.99 Å away) moves about 0.15 Å outwards, and its nearest In (at first 2.16 Å away) moves about 0.1 Å inwards. At a charge of 0, its nearest Ta (at first 1.99 Å away) moves about 0.05 Å outwards, and its nearest In (at first 2.16 Å away) moves about 0.5 Å inwards.", "No run was made at a negative charge, since the search stops where PBEsol shows no level of the defect's own for more electrons, so such a state isn't ruled out.", "The charge +1 is stable by only 0.01 eV, which is within this method's error, so it may not be stable at all. In such a compound of Ta, HSE06's gap may be too wide as well as too narrow, and the levels' depths err with it."]}, "run_times": {"this_property": ["Our DFT code, r²SCAN single point (20 atoms, 36 k-points): 16 s on 4 vCPUs (Intel Xeon).", "Our DFT code, HSE06 single point with band energies (20 atoms, 24 k-points, bands at 6 k-points): 62 s on 16 vCPUs (AMD EPYC).", "Our DFT code, r²SCAN single point with band energies (20 atoms, 64 k-points, bands at 4 k-points): 21 s on 4 vCPUs (Intel Xeon).", "Our DFT code, r²SCAN DFPT Γ-point phonons, permittivity and Born charges with their ground state (20 atoms, 36 k-points, further k-points of its own for the field's response): 56 s on 16 vCPUs (AMD EPYC).", "pydefect, finite-size charge corrections, 10 runs: 2 to 3 s each on 4 vCPUs, summing to 23 s.", "Its runs, timed or not, include those on the perfect crystal, and the semilocal search for the defect's structures."]}}